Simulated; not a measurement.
{"formula": "Rb2CdZnP2", "space_group": "P-6m2", "property": "Bader charges", "method": {"name": "r²SCAN+rVV10, with Bader's analysis of the density", "program": "our DFT code", "known_error": "In our tests on over 100 crystals, our DFT code's and VASP's mean charges of an element differed by 0.01 e in the median, and by about 0.3 e at most, in perchlorates, where our DFT code's match a calculation with all the electrons."}, "notes": ["Sites are numbered by element in the order of the structure's list, and are given only where an element's atoms differ by 0.05 e or more.", "A Bader charge is not an oxidation state: in a salt it's usually smaller, and in an alloy it also counts how the atoms share the space.", "Our own script averages the atoms' charges, and gives any maximum of the density on a bond between two like atoms of a non-metal or metalloid to those atoms."], "caution": "The crystal's structure or ground state is in some doubt; see the notes after the results.", "structure": {"cell": {"a": 4.254, "c": 10.621}, "sites": [["Rb", "2g", 0, 0, 0.2523], ["Cd", "1c", "1/3", "2/3", 0], ["Zn", "1f", "2/3", "1/3", 0.5], ["P", "1d", "1/3", "2/3", 0.5], ["P", "1e", "2/3", "1/3", 0]], "relaxed_in": "r²SCAN+rVV10", "starting_structure": "a calculated one from the Open Quantum Materials Database"}, "values": {"mean_charges_e": {"Rb": 0.75, "Cd": 0.37, "Zn": 0.46, "P": -1.16}, "charges_of_unlike_sites_e": {"P1": -1.21, "P2": -1.11}, "mean_basin_volumes_Å3": {"Rb": 28.2, "Cd": 24.0, "Zn": 19.8, "P": 33.1}}, "ground_state": {"method": "r²SCAN+rVV10", "program": "our DFT code", "energy_above_hull_meV_per_atom": 41, "magnetic_order": "none"}, "notes_on_the_results": {"notes": ["The remaining notes are on the crystal's structure and ground state.", "In r²SCAN+rVV10, a gap as narrow as this crystal's is often half the real one, or less."]}, "run_times": {"this_property": ["Our DFT code, r²SCAN+rVV10 single point with Bader charges (6 atoms, 324 k-points): 15 s on 4 vCPUs (Intel Xeon)."]}}